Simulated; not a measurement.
{"material": "TaNi₂Ga on O-terminated diamond(110)", "family": "contacts to diamond", "design": {"semiconductor": "diamond", "face": "(110)", "contact": "TaNi2Ga", "termination": "O"}, "name": "TaNi₂Ga on O-terminated diamond(110)", "semiconductor": "diamond", "semiconductor_face": "(110)", "contact": "TaNi2Ga", "contact_structure": "relaxed from COD 1522471", "contact_space_group": "Fm-3m", "spin": "none, so any magnetic order is left out", "terminating_element": "O", "segregated_element": null, "method": "Periodic cells of alternating semiconductor and contact, each with two interfaces and its own orientation of the contact, which takes the strain. The learned potential PET-MAD chose each cell's endings and arrangement. Our DFT code then relaxed all but the semiconductor's middle in r²SCAN (PAW, 480 eV). A barrier joins r²SCAN's Fermi level to the bulk's HSE06 band edges through the electrostatic potential in that middle, with spin–orbit coupling in the valence edge. It and the interface energy are means of the cell's two interfaces. The interface energy is against the bulk semiconductor and the strained contact, whose strain energy is the learned potential's, at the chemical potentials given, which are in the middle of any range that is left free, and against the pure element for any added atoms. That with no reservoir has each cell at the potentials that favour it least, of those that the two crystals allow. A relaxation has settled once its forces are under 0.12 eV/Å and the next step promises under 0.03 eV, or once they are under 0.35 eV/Å and two steps have gained under 0.03 eV.", "check_against_measurements": {"summary": "This method failed its comparison with measurements on such contacts. Against published hole barriers of 38 contacts on bare or terminated diamond, it was 0.62 eV off (root mean square), and 0.31 eV too high on average. The difference between two contacts or terminations was 0.66 eV off, which ties with the 0.67 eV of predicting none. Compounds and interface energies are unchecked. That comparison came before terminated faces were made to keep their order, and a rerun of most of those cases was no better. The calculated gap is 5.30 eV, against a measured 5.47 (as quoted by Baumann and Nemanich, Journal of Applied Physics 83, 2072, 1998). So these values are this method's, and aren't known to be a real contact's.", "properties": {}}, "notes": ["with one cell, the barrier is that of the arrangement found, and another search could give a different one", "the interface energy includes the added atoms' binding, against their own gas or crystal, so it can be negative", "every interface is clean and at 0 K; the search lets the outer 3 to 4 Å of each crystal mix, which for a reactive metal can take up most or all of the contact, as that may be only 11 Å thick", "the search is short and can miss the lowest arrangement, and the barriers have no image lowering or band bending", "the k-mesh is shifted to leave out the zone's centre, so states at a band's very edge aren't sampled; a negative barrier means that the Fermi level lies in the band, and its size is rough", "VASP supplied the band edges' small steps from the k-mesh to the true extrema, and the spin–orbit shift", "each face has one terminating atom for each of its outer atoms, and the search favoured arrangements that keep that layer on it under the contact"], "electron_barrier_eV": 3.23, "hole_barrier_eV": 2.07, "hse06_band_gap_eV": 5.3, "interface_energy_J_per_m2": -1.82, "interface_energy_with_no_reservoir_J_per_m2": -1.6, "values_are": "means over the cells", "cells_without_a_result": 0, "barrier_standard_error_eV": 0.52, "barrier_standard_error_is": "from the 0.52 eV by which such a contact's cells usually scatter", "chemical_potentials_against_the_elements_eV": {"C": 0.0, "Ta": -0.49, "Ni": -0.25, "Ga": -0.49}, "cells": [{"contact_face": "(100)", "contact_strains_percent": [4.1, -1.8], "area_angstrom2": 53.8, "formula": "C180Ga15Ni24O24Ta15", "electron_barrier_eV": 3.23, "hole_barrier_eV": 2.07, "interface_energy_J_per_m2": -1.82, "rough_electron_barriers_at_the_semiconductors_upper_and_lower_faces_from_the_field_in_its_middle_eV": [3.04, 3.42], "k_mesh": [6, 2, 1], "largest_force_eV_per_angstrom": 0.191, "relaxation_settled": true, "thickest_mixed_layer_angstrom": 0.0, "contact_atoms": 54, "contact_atoms_over_3.6_angstrom_from_the_semiconductors": 42, "structure_from_the_learned_potential": {"lattice_angstrom": [[2.518, 3.561, 0.0], [-10.071, 7.121, 0.0], [1.695, -0.963, 34.832]], "species": ["Ta", "Ta", "Ga", "Ta", "Ga", "Ga", "Ni", "Ni", "Ni", "Ni", "Ni", "Ni", "Ga", "Ga", "Ga", "Ta", "Ta", "Ta", "O", "O", "O", "O", "O", "O", "O", "O", "O", "O", "O", "O", "C", "C", "C", "C", "C", "C", "C", "C", "C", "C", "C", "C", "C", "C", "C", "C", "C", "C", "C", "C", "C", "C", "C", "C", "C", "C", "C", "C", "C", "C", "C", "C", "C", "C", "C", "C", "C", "C", "C", "C", "C", "C", "C", "C", "C", "C", "C", "C", "C", "C", "C", "C", "C", "C", "C", "C", "C", "C", "C", "C", "C", "C", "C", "C", "C", "C", "C", "C", "C", "C", "C", "C", "C", "C", "C", "C", "C", "C", "C", "C", "C", "C", "C", "C", "C", "C", "C", "C", "C", "C", "C", "C", "C", "C", "C", "C", "C", "C", "C", "C", "C", "C", "C", "C", "C", "C", "C", "C", "C", "C", "C", "C", "C", "C", "C", "C", "C", "C", "C", "C", "C", "C", "C", "C", "C", "C", "C", "C", "C", "C", "C", "C", "C", "C", "C", "C", "C", "C", "C", "C", "C", "C", "C", "C", "C", "C", "C", "C", "C", "C", "C", "C", "C", "C", "C", "C", "C", "C", "C", "C", "C", "C", "C", "C", "C", "C", "C", "C", "C", "C", "C", "C", "C", "C", "C", "C", "C", "C", "C", "C", "O", "O", "O", "O", "O", "O", "O", "O", "O", "O", "O", "O", "Ta", "Ta", "Ta", "Ga", "Ga", "Ga", "Ni", "Ni", "Ni", "Ni", "Ni", "Ni", "Ta", "Ga", "Ga", "Ga", "Ta", "Ta", "Ni", "Ni", "Ni", "Ni", "Ni", "Ni", "Ta", "Ta", "Ta", "Ga", "Ga", "Ga", "Ni", "Ni", "Ni", "Ni", "Ni", "Ni"], "cartesian_positions_angstrom": [[1.508, 3.454, -13.921], [-1.84, 5.825, -13.863], [-8.034, 7.761, -13.902], [-5.255, 8.099, -13.885], [-1.576, 2.661, -13.829], [-4.926, 5.057, -13.847], [-0.331, 4.377, -12.541], [-6.709, 9.617, -12.567], [-3.729, 6.712, -12.496], [0.253, 1.683, -12.479], [-6.527, 6.328, -12.474], [-3.08, 4.099, -12.401], [1.491, 3.436, -11.139], [-1.832, 5.811, -11.089], [-5.206, 8.148, -11.084], [-8.151, 7.62, -10.671], [-4.842, 5.082, -10.586], [-1.46, 2.914, -10.584], [-1.501, 1.128, -9.735], [-4.841, 6.843, -9.691], [-7.329, 10.421, -9.676], [-6.465, 8.336, -9.643], [-2.422, 6.879, -9.582], [-1.389, 4.668, -9.578], [-7.722, 6.503, -9.231], [-6.181, 5.162, -9.231], [-0.174, 2.797, -9.206], [-8.598, 8.706, -9.195], [-3.617, 5.103, -9.147], [-2.704, 2.879, -9.138], [1.208, 4.398, -8.298], [0.021, 0.077, -8.294], [-4.997, 7.152, -8.274], [-6.3, 7.96, -8.271], [-5.006, 3.585, -8.165], [-1.291, 4.407, -8.158], [-3.749, 7.993, -8.109], [-0.035, 3.556, -8.111], [-7.554, 7.121, -8.057], [-8.804, 8.036, -8.055], [-2.545, 3.564, -8.007], [-3.758, 4.431, -8.004], [-7.549, 9.798, -6.992], [-6.296, 8.912, -6.993], [-1.27, 1.784, -6.962], [-5.025, 6.218, -6.96], [-2.514, 6.213, -6.932], [-1.269, 5.352, -6.935], [-6.283, 5.34, -6.896], [-7.546, 6.207, -6.891], [-0.016, 2.674, -6.89], [1.252, 1.81, -6.884], [-3.775, 5.355, -6.86], [-2.522, 2.647, -6.86], [1.259, 4.436, -5.692], [-10.061, 7.13, -5.694], [-6.301, 8.016, -5.694], [-5.042, 7.135, -5.693], [-5.032, 3.568, -5.66], [-3.771, 8.014, -5.655], [-1.267, 4.448, -5.659], [-7.552, 7.12, -5.656], [-8.806, 8.022, -5.647], [-0.013, 3.56, -5.652], [-3.778, 4.455, -5.626], [-2.516, 3.551, -5.627], [-7.551, 9.79, -4.42], [-6.293, 8.905, -4.419], [-1.256, 1.772, -4.411], [-5.034, 6.234, -4.414], [-2.515, 6.23, -4.408], [-7.55, 6.233, -4.404], [-6.29, 5.34, -4.399], [-1.261, 5.339, -4.403], [1.26, 1.78, -4.396], [-0.002, 2.67, -4.401], [-3.776, 5.341, -4.391], [-2.515, 2.665, -4.39], [-7.553, 7.121, -3.147], [-6.294, 8.011, -3.147], [-2.518, 7.121, -3.147], [-3.777, 4.451, -3.147], [-5.036, 7.121, -3.147], [-3.777, 8.011, -3.147], [-2.518, 3.561, -3.147], [-1.259, 4.451, -3.147], [-7.553, 10.682, -3.147], [-8.812, 8.011, -3.147], [0.0, 3.561, -3.147], [-1.259, 0.89, -3.147], [-6.294, 8.902, -1.888], [-7.553, 6.231, -1.888], [-3.777, 5.341, -1.888], [-2.518, 6.231, -1.888], [-6.294, 5.341, -1.888], [-5.036, 6.231, -1.888], [-1.259, 5.341, -1.888], [-2.518, 2.67, -1.888], [-8.812, 8.902, -1.888], [-7.553, 9.792, -1.888], [-1.259, 1.78, -1.888], [0.0, 2.67, -1.888], [-7.553, 7.121, -0.629], [-6.294, 8.011, -0.629], [-2.518, 7.121, -0.629], [-3.777, 4.451, -0.629], [-5.036, 7.121, -0.629], [-3.777, 8.011, -0.629], [-2.518, 3.561, -0.629], [-1.259, 4.451, -0.629], [-7.553, 10.682, -0.629], [-8.812, 8.011, -0.629], [0.0, 3.561, -0.629], [1.259, 4.451, -0.629], [-6.294, 8.902, 0.629], [-7.553, 6.231, 0.629], [-3.777, 5.341, 0.629], [-2.518, 6.231, 0.629], [-6.294, 5.341, 0.629], [-5.036, 6.231, 0.629], [-1.259, 5.341, 0.629], [-2.518, 2.67, 0.629], [-8.812, 8.902, 0.629], [-7.553, 9.792, 0.629], [-1.259, 1.78, 0.629], [0.0, 2.67, 0.629], [-7.553, 7.121, 1.888], [-6.294, 8.011, 1.888], [-2.518, 7.121, 1.888], [-3.777, 4.451, 1.888], [-5.036, 7.121, 1.888], [-3.777, 8.011, 1.888], [-2.518, 3.561, 1.888], [-1.259, 4.451, 1.888], [-7.553, 10.682, 1.888], [-8.812, 8.011, 1.888], [0.0, 3.561, 1.888], [1.259, 4.451, 1.888], [-6.294, 8.902, 3.147], [-7.553, 6.231, 3.147], [-3.777, 5.341, 3.147], [-2.518, 6.231, 3.147], [-6.294, 5.341, 3.147], [-5.036, 6.231, 3.147], [-1.259, 5.341, 3.147], [-2.518, 2.67, 3.147], [-8.812, 8.902, 3.147], [-7.553, 9.792, 3.147], [-1.259, 1.78, 3.147], [0.0, 2.67, 3.147], [-5.041, 7.123, 4.394], [-7.566, 7.117, 4.4], [-3.772, 8.007, 4.392], [-3.767, 4.456, 4.394], [-5.023, 3.565, 4.407], [-8.822, 8.013, 4.399], [1.255, 4.454, 4.407], [-2.512, 3.561, 4.408], [-6.306, 8.009, 4.407], [2.51, 3.56, 4.41], [-0.001, 3.566, 4.407], [-1.256, 4.454, 4.416], [-5.034, 6.234, 5.639], [-3.766, 5.346, 5.645], [-6.296, 5.336, 5.641], [-7.57, 6.214, 5.651], [1.242, 1.769, 5.662], [-2.508, 6.239, 5.671], [-1.248, 1.78, 5.667], [-2.507, 2.67, 5.668], [-6.319, 8.89, 5.672], [-0.004, 2.675, 5.673], [-7.571, 9.779, 5.673], [-1.253, 5.356, 5.679], [-5.043, 7.129, 6.886], [-3.741, 4.491, 6.896], [-6.29, 4.442, 6.894], [-8.83, 7.995, 6.909], [-7.589, 7.075, 6.908], [-6.329, 7.972, 6.924], [-2.496, 3.578, 6.919], [-4.998, 3.602, 6.928], [1.259, 4.437, 6.921], [2.51, 3.543, 6.935], [-0.006, 3.564, 6.961], [-1.249, 4.47, 6.95], [-5.034, 6.249, 8.088], [-6.287, 5.335, 8.102], [-3.729, 5.431, 8.12], [1.236, 1.755, 8.157], [-7.6, 6.142, 8.165], [-1.266, 1.771, 8.165], [-2.492, 2.686, 8.181], [-6.352, 8.832, 8.219], [-7.581, 9.738, 8.222], [-2.465, 6.306, 8.228], [-0.011, 2.636, 8.239], [-1.23, 5.394, 8.237], [-3.651, 4.56, 9.301], [-8.859, 7.935, 9.321], [-2.467, 3.64, 9.351], [-7.69, 7.022, 9.365], [1.249, 4.418, 9.383], [-5.33, 6.915, 9.404], [-5.983, 4.699, 9.431], [-6.472, 7.848, 9.452], [2.484, 3.563, 9.453], [-1.231, 4.468, 9.505], [-4.867, 3.761, 9.508], [0.009, 3.596, 9.522], [-4.411, 7.607, 10.108], [-5.652, 5.828, 10.245], [-3.535, 5.356, 10.389], [-8.704, 8.652, 10.442], [-1.235, 1.597, 10.502], [-7.808, 6.357, 10.566], [-2.665, 3.123, 10.587], [-1.375, 4.976, 10.824], [-6.447, 8.141, 10.853], [-7.534, 10.427, 10.887], [0.086, 3.28, 10.946], [-4.868, 3.603, 10.991], [0.119, 1.545, 11.873], [-3.094, 4.304, 11.95], [-6.643, 6.607, 12.094], [-0.177, 4.683, 12.275], [-6.991, 9.366, 12.366], [-3.647, 7.112, 12.44], [-5.157, 8.509, 13.71], [-8.28, 7.614, 13.698], [-4.972, 5.293, 13.72], [-1.547, 2.901, 13.72], [-1.742, 6.171, 13.778], [1.219, 3.133, 13.776], [-0.286, 4.645, 15.074], [-3.106, 4.306, 15.127], [-0.012, 1.498, 15.138], [-6.438, 6.665, 15.157], [-6.975, 9.402, 15.184], [-3.626, 7.094, 15.182], [-8.294, 7.671, 16.55], [-4.908, 5.241, 16.526], [-1.572, 2.883, 16.44], [1.244, 3.234, 16.627], [-5.049, 8.618, 16.716], [-1.791, 6.057, 16.606], [-6.342, 6.784, 18.036], [-3.096, 4.173, 18.043], [-0.02, 1.637, 18.087], [-6.934, 9.545, 18.062], [-3.536, 7.118, 18.054], [-0.266, 4.701, 18.001], [-5.008, 8.646, 19.439], [-1.889, 5.921, 19.442], [1.268, 3.318, 19.437], [-8.143, 7.84, 19.555], [-4.843, 5.334, 19.559], [-1.401, 3.153, 19.682]]}, "structure_relaxed_in_r2scan": {"lattice_angstrom": [[2.518, 3.561, 0.0], [-10.071, 7.121, 0.0], [1.649, -1.001, 34.803]], "species": ["Ta", "Ta", "Ga", "Ta", "Ga", "Ga", "Ni", "Ni", "Ni", "Ni", "Ni", "Ni", "Ga", "Ga", "Ga", "Ta", "Ta", "Ta", "O", "O", "O", "O", "O", "O", "O", "O", "O", "O", "O", "O", "C", "C", "C", "C", "C", "C", "C", "C", "C", "C", "C", "C", "C", "C", "C", "C", "C", "C", "C", "C", "C", "C", "C", "C", "C", "C", "C", "C", "C", "C", "C", "C", "C", "C", "C", "C", "C", "C", "C", "C", "C", "C", "C", "C", "C", "C", "C", "C", "C", "C", "C", "C", "C", "C", "C", "C", "C", "C", "C", "C", "C", "C", "C", "C", "C", "C", "C", "C", "C", "C", "C", "C", "C", "C", "C", "C", "C", "C", "C", "C", "C", "C", "C", "C", "C", "C", "C", "C", "C", "C", "C", "C", "C", "C", "C", "C", "C", "C", "C", "C", "C", "C", "C", "C", "C", "C", "C", "C", "C", "C", "C", "C", "C", "C", "C", "C", "C", "C", "C", "C", "C", "C", "C", "C", "C", "C", "C", "C", "C", "C", "C", "C", "C", "C", "C", "C", "C", "C", "C", "C", "C", "C", "C", "C", "C", "C", "C", "C", "C", "C", "C", "C", "C", "C", "C", "C", "C", "C", "C", "C", "C", "C", "C", "C", "C", "C", "C", "C", "C", "C", "C", "C", "C", "C", "C", "C", "C", "C", "C", "C", "O", "O", "O", "O", "O", "O", "O", "O", "O", "O", "O", "O", "Ta", "Ta", "Ta", "Ga", "Ga", "Ga", "Ni", "Ni", "Ni", "Ni", "Ni", "Ni", "Ta", "Ga", "Ga", "Ga", "Ta", "Ta", "Ni", "Ni", "Ni", "Ni", "Ni", "Ni", "Ta", "Ta", "Ta", "Ga", "Ga", "Ga", "Ni", "Ni", "Ni", "Ni", "Ni", "Ni"], "cartesian_positions_angstrom": [[1.509, 3.458, -13.88], [-1.847, 5.818, -13.839], [-8.052, 7.749, -13.838], [-5.272, 8.084, -13.85], [-1.575, 2.674, -13.808], [-4.912, 5.048, -13.815], [-0.343, 4.362, -12.546], [-6.72, 9.606, -12.561], [-3.718, 6.736, -12.503], [0.248, 1.696, -12.44], [-6.541, 6.285, -12.441], [-3.077, 4.11, -12.377], [1.495, 3.455, -11.148], [-1.819, 5.822, -11.114], [-5.235, 8.125, -11.117], [-8.153, 7.613, -10.659], [-4.834, 5.077, -10.574], [-1.452, 2.915, -10.571], [-1.51, 1.13, -9.719], [-4.82, 6.85, -9.694], [-7.332, 10.437, -9.687], [-6.476, 8.312, -9.661], [-2.404, 6.896, -9.583], [-1.392, 4.655, -9.588], [-7.748, 6.479, -9.214], [-6.148, 5.19, -9.212], [-0.179, 2.793, -9.195], [-8.59, 8.714, -9.182], [-3.609, 5.136, -9.13], [-2.698, 2.854, -9.118], [1.208, 4.401, -8.3], [0.019, 0.076, -8.296], [-4.988, 7.154, -8.286], [-6.298, 7.95, -8.281], [-5.008, 3.595, -8.158], [-1.293, 4.409, -8.158], [-3.746, 8.005, -8.112], [-0.038, 3.558, -8.111], [-7.555, 7.115, -8.063], [-8.806, 8.04, -8.058], [-2.545, 3.568, -8.008], [-3.754, 4.434, -8.009], [-7.549, 9.793, -7.004], [-6.294, 8.91, -7.006], [-1.271, 1.786, -6.968], [-5.028, 6.219, -6.968], [-2.516, 6.211, -6.938], [-1.268, 5.354, -6.937], [-6.284, 5.34, -6.892], [-7.545, 6.208, -6.894], [-0.015, 2.67, -6.89], [1.253, 1.811, -6.884], [-3.778, 5.354, -6.86], [-2.522, 2.651, -6.858], [1.257, 4.437, -5.696], [-10.065, 7.128, -5.703], [-6.299, 8.012, -5.705], [-5.038, 7.132, -5.699], [-5.032, 3.565, -5.664], [-3.772, 8.011, -5.656], [-1.264, 4.441, -5.664], [-7.553, 7.117, -5.657], [-8.809, 8.02, -5.652], [-0.008, 3.555, -5.653], [-3.778, 4.456, -5.626], [-2.518, 3.551, -5.627], [-7.553, 9.791, -4.424], [-6.294, 8.904, -4.425], [-1.257, 1.777, -4.414], [-5.041, 6.235, -4.415], [-2.518, 6.228, -4.405], [-7.551, 6.233, -4.404], [-6.295, 5.339, -4.403], [-1.259, 5.34, -4.406], [1.259, 1.779, -4.401], [-0.0, 2.67, -4.4], [-3.781, 5.344, -4.391], [-2.517, 2.668, -4.391], [-7.553, 7.121, -3.147], [-6.294, 8.011, -3.147], [-2.518, 7.121, -3.147], [-3.777, 4.451, -3.147], [-5.036, 7.121, -3.147], [-3.777, 8.011, -3.147], [-2.518, 3.561, -3.147], [-1.259, 4.451, -3.147], [-7.553, 10.682, -3.147], [-8.812, 8.011, -3.147], [0.0, 3.561, -3.147], [-1.259, 0.89, -3.147], [-6.294, 8.902, -1.888], [-7.553, 6.231, -1.888], [-3.777, 5.341, -1.888], [-2.518, 6.231, -1.888], [-6.294, 5.341, -1.888], [-5.036, 6.231, -1.888], [-1.259, 5.341, -1.888], [-2.518, 2.67, -1.888], [-8.812, 8.902, -1.888], [-7.553, 9.792, -1.888], [-1.259, 1.78, -1.888], [0.0, 2.67, -1.888], [-7.553, 7.121, -0.629], [-6.294, 8.011, -0.629], [-2.518, 7.121, -0.629], [-3.777, 4.451, -0.629], [-5.036, 7.121, -0.629], [-3.777, 8.011, -0.629], [-2.518, 3.561, -0.629], [-1.259, 4.451, -0.629], [-7.553, 10.682, -0.629], [-8.812, 8.011, -0.629], [0.0, 3.561, -0.629], [1.259, 4.451, -0.629], [-6.294, 8.902, 0.629], [-7.553, 6.231, 0.629], [-3.777, 5.341, 0.629], [-2.518, 6.231, 0.629], [-6.294, 5.341, 0.629], [-5.036, 6.231, 0.629], [-1.259, 5.341, 0.629], [-2.518, 2.67, 0.629], [-8.812, 8.902, 0.629], [-7.553, 9.792, 0.629], [-1.259, 1.78, 0.629], [0.0, 2.67, 0.629], [-7.553, 7.121, 1.888], [-6.294, 8.011, 1.888], [-2.518, 7.121, 1.888], [-3.777, 4.451, 1.888], [-5.036, 7.121, 1.888], [-3.777, 8.011, 1.888], [-2.518, 3.561, 1.888], [-1.259, 4.451, 1.888], [-7.553, 10.682, 1.888], [-8.812, 8.011, 1.888], [0.0, 3.561, 1.888], [1.259, 4.451, 1.888], [-6.294, 8.902, 3.147], [-7.553, 6.231, 3.147], [-3.777, 5.341, 3.147], [-2.518, 6.231, 3.147], [-6.294, 5.341, 3.147], [-5.036, 6.231, 3.147], [-1.259, 5.341, 3.147], [-2.518, 2.67, 3.147], [-8.812, 8.902, 3.147], [-7.553, 9.792, 3.147], [-1.259, 1.78, 3.147], [0.0, 2.67, 3.147], [-5.038, 7.123, 4.397], [-7.567, 7.113, 4.404], [-3.772, 8.008, 4.397], [-3.765, 4.457, 4.4], [-5.023, 3.564, 4.409], [-8.823, 8.009, 4.402], [1.256, 4.45, 4.41], [-2.511, 3.56, 4.409], [-6.307, 8.003, 4.405], [2.511, 3.555, 4.411], [-0.003, 3.562, 4.417], [-1.256, 4.454, 4.416], [-5.034, 6.231, 5.639], [-3.758, 5.355, 5.648], [-6.296, 5.337, 5.645], [-7.568, 6.215, 5.66], [1.248, 1.766, 5.663], [-2.498, 6.245, 5.679], [-1.255, 1.778, 5.669], [-2.506, 2.679, 5.672], [-6.314, 8.887, 5.668], [-0.002, 2.67, 5.686], [-7.567, 9.778, 5.676], [-1.247, 5.352, 5.686], [-5.042, 7.133, 6.882], [-3.744, 4.492, 6.899], [-6.288, 4.447, 6.896], [-8.829, 7.993, 6.909], [-7.582, 7.082, 6.915], [-6.326, 7.981, 6.929], [-2.497, 3.579, 6.926], [-5.002, 3.598, 6.942], [1.26, 4.447, 6.929], [2.507, 3.544, 6.941], [0.0, 3.569, 6.97], [-1.246, 4.471, 6.969], [-5.03, 6.253, 8.09], [-6.291, 5.338, 8.106], [-3.731, 5.426, 8.121], [1.238, 1.756, 8.151], [-7.602, 6.145, 8.162], [-1.253, 1.776, 8.171], [-2.486, 2.682, 8.184], [-6.348, 8.838, 8.222], [-7.579, 9.737, 8.23], [-2.467, 6.302, 8.248], [-0.002, 2.648, 8.247], [-1.23, 5.392, 8.264], [-3.655, 4.565, 9.308], [-8.854, 7.941, 9.316], [-2.473, 3.631, 9.355], [-7.686, 7.025, 9.364], [1.26, 4.43, 9.389], [-5.328, 6.918, 9.405], [-5.991, 4.71, 9.439], [-6.471, 7.855, 9.45], [2.492, 3.568, 9.457], [-1.237, 4.46, 9.543], [-4.877, 3.763, 9.513], [0.02, 3.601, 9.552], [-4.421, 7.618, 10.119], [-5.648, 5.836, 10.237], [-3.521, 5.357, 10.383], [-8.71, 8.675, 10.417], [-1.201, 1.636, 10.48], [-7.785, 6.367, 10.56], [-2.701, 3.095, 10.563], [-1.408, 4.926, 10.88], [-6.435, 8.155, 10.827], [-7.519, 10.456, 10.895], [0.132, 3.301, 10.96], [-4.878, 3.605, 10.981], [0.115, 1.553, 11.872], [-3.134, 4.272, 11.954], [-6.625, 6.652, 12.116], [-0.221, 4.661, 12.362], [-6.996, 9.382, 12.4], [-3.676, 7.102, 12.422], [-5.153, 8.518, 13.679], [-8.297, 7.645, 13.687], [-4.95, 5.289, 13.672], [-1.565, 2.879, 13.692], [-1.803, 6.131, 13.784], [1.235, 3.175, 13.802], [-0.311, 4.641, 15.097], [-3.146, 4.257, 15.102], [-0.005, 1.524, 15.14], [-6.472, 6.631, 15.145], [-6.953, 9.421, 15.184], [-3.631, 7.148, 15.174], [-8.27, 7.684, 16.571], [-4.888, 5.286, 16.542], [-1.571, 2.894, 16.502], [1.245, 3.259, 16.573], [-5.109, 8.566, 16.727], [-1.886, 5.986, 16.569], [-6.4, 6.711, 18.069], [-3.182, 4.127, 18.046], [0.017, 1.64, 18.08], [-6.986, 9.513, 18.06], [-3.573, 7.109, 18.06], [-0.28, 4.702, 18.007], [-5.094, 8.579, 19.485], [-1.959, 5.855, 19.481], [1.258, 3.34, 19.468], [-8.189, 7.781, 19.553], [-4.885, 5.28, 19.57], [-1.438, 3.119, 19.625]]}}], "notes_on_the_results": {"notes": ["the search could add or remove atoms at the chemical potentials given, as if from a reservoir, and the interface energy includes what that gained; had the two crystals been their only source, with pure elements left over, the same cells would give −1.60 J/m², or less if those elements reacted in turn"]}, "run_times": ["structure search with the learned potential PET-MAD, 3 runs (135 to 258 atoms): 1,325 to 2,691 s each on 16 vCPUs (AMD EPYC).", "r²SCAN relaxation in our DFT code (258 atoms): 1,126 s on 16 vCPUs (AMD EPYC).", "r²SCAN single point in our DFT code (258 atoms): 1,644 s on 16 vCPUs (Intel Xeon)."]}